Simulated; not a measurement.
{"reaction": "[VO₂(H₂O)₄]⁺ + H₄SiO₄ ⇌ [VO(H₃SiO₄)(OH)(H₂O)₃]⁺ + H₂O", "what": "Exchange of hydroxide, oxide or water for H₄SiO₄, to give V(V) with 1 × silicate, at a net charge of +1", "ligand": {"name": "silicate", "as_a_neutral_molecule": "H₄SiO₄", "SMILES_without_its_movable_protons,_and_with_its_donors_numbered": "[O-:1][Si]([O-:2])([O-:3])[O-:4]"}, "about": "An equilibrium in water at 25 °C and infinite dilution, of the sort that decides what wet etches, cleans and polishes dissolve and keep in solution. A complex here has one central atom, and is given in its lowest form found, with whatever number of bound waters that has. Ions and ligands are crossed to fill series, so many of these species would really precipitate, polymerise or react further, or form too slowly to be seen, and none of that is considered.", "series": ["Exchange of hydroxide, oxide or water for H₄SiO₄, to give M(V) with 1 × silicate, at a net charge of +1", "Exchange of hydroxide, oxide or water for L, with a charge of 0, to give V(V) with 1 × L, at a net charge of +1", "Exchange of hydroxide, oxide or water for H₄SiO₄, to give V(V) with n × silicate, at a net charge of +1", "Exchange of hydroxide, oxide or water for H₄SiO₄, to give V(V) with 1 × silicate, at a net charge of q"], "method": {"solvent": "There are two models of the water, both inside a continuum. The fuller one gives each solute 12 explicit outer waters, beyond any that are bound to its centre. The other has no outer waters. The continuum has no hydrogen bonds, and hydrates small or highly charged ions too weakly, so without outer waters a reaction that neutralises charge is often too favourable by many powers of ten.", "structures": "The learned potential OrbMol-v2, with a cheap continuum and corrections from DFT, searched the number of bound waters, the donors, the protons' places, the shape and the conformation. The lowest forms were then relaxed in B3LYP-D4 by PySCF, in C-PCM water with SMD's radii, with def2-SVP on H to F, def2-TZVP on heavier atoms (less the main groups' f functions), and diffuse functions on N, chalcogens and halogens. They were ranked by their free energy in ωB97M-V, the main method, less 8 kJ/mol for each bound water, which is our estimate of its gain from outer waters. The lowest was given outer waters, as were any close second and any likely form with one or two more bound waters, which may last only among outer ones. The lowest of those was then taken, by that method and the potential's vibrations, or by DFT's own where those were in doubt. It's used in every method. The model with no outer waters uses the form from which that cluster was begun, which needn't be its own lowest. Except under its clusters, a species is described below as it is with no outer waters.", "outer_waters": "The learned potential searched about 250 arrangements of the outer waters on that form, and B3LYP-D4 relaxed the whole of the likeliest cluster in which the solute keeps its protons and ligands. Its vibrations are from one-sided differences of DFT's forces, less the potential's estimate of their anharmonic error. A solute X has the chemical potential of X(H₂O)₁₂, less that of (H₂O)₁₂ at a twelfth of the liquid's concentration. One minimum so stands for the liquid's many arrangements. Bound waters may come off as it relaxes, which leaves more than 12 outer ones, and those further ones are subtracted at water's own chemical potential. The solute's conformation isn't searched again among the waters, so it may keep an inner hydrogen bond that they would really open. A free ligand, or an ion with only water's ligands, usually has the mean of two or three independent searches. Any CCSD(T) value with outer waters is ωB97M-V's, plus what CCSD(T) changes in the reaction without them, in which each proton is for this counted as H₃O⁺ less H₂O. There is none if a species has another form among the waters.", "free_energies": "All methods share the terms for nuclear motion: a rigid rotor with B3LYP-D4's unscaled harmonic vibrations, from differences of its forces, with Grimme's free-rotor entropy for modes under about 100 cm⁻¹. Small imaginary wavenumbers, which waters' nearly free turns often give, count as real. The terms include the spin's multiplicity and the symmetry number, which for a complex and its clusters is that of its donors on the nearest ideal polyhedron, halved if it's chiral and its ligand isn't. A linear complex has the whole molecule's, if that is larger. Other forms, conformers and orbital degeneracy aren't counted. Solutes are at 1 mol/L, and water is the pure liquid.", "stand_ins": "So it searched again, with a closed-shell element standing in for the centre, for the outer waters of [VO₂(H₂O)₄]⁺, and for the outer waters of [VO(H₃SiO₄)(OH)(H₂O)₃]⁺. DFT relaxed both results with the real element, and the second was taken if it was clearly lower or a new form.", "energies": "Final energies are single points by PySCF, in the def2-TZVPD basis with density fitting, in SMD's continuum of water at 25 °C, with SMD18's radii for Br and I and at least 2 Å for each metal. Elements past Kr have def2's scalar-relativistic core potentials, and there is no other relativity, no spin–orbit coupling and no counterpoise correction. The second continuum is C-PCM, with 1.2 times the van der Waals radii (1.32 Å for H, and at least 2.4 Å for metals) and no surface tensions. The values in a vacuum are on the same structures. There most ions with two or more negative charges don't bind their last electrons, which only the basis holds in. CCSD(T) is a composite estimate of its basis limit in a vacuum, with ωB97M-V's solvation energy added: Hartree–Fock in quadruple zeta, MP2's correlation extrapolated from triple and quadruple zeta (both by PySCF), and Psi4's DLPNO-CCSD(T) less its local MP2 in triple zeta, with its normal cut-offs, but for a tight one on pairs and looser ones on triples. The bases are jun-cc-pV(n+d)Z for H, B to F and Al to Cl, cc-pwCVnZ for the d block, and aug-cc-pwCVnZ less its highest diffuse shell for the heavier p block, with core potentials from Cu on. The d block's outer cores and the heavier p block's d shells are correlated, and other cores are frozen. On 14 small reactions of ours, the local approximation was 0.014 eV (0.6% of their mean size) from canonical CCSD(T) on average, and at most 0.04 eV (3%), and bound every complex a little too weakly. The local approximation can err more for a metal's oxo ions than for other species. On seven such reactions it was within 0.04 eV of canonical CCSD(T) for four, and off by 1.0, 2.2 and 2.3 powers of ten for the rest, the last being for HMnO₄'s pKa with no outer waters, which it puts at −2.0 against the canonical −4.3 (about 50% off).", "water": "With outer waters, a water molecule's chemical potential is the step from (H₂O)₁₂ to (H₂O)₁₃, by the means of about 16 searches of each. Without them, it's that of one molecule in the continuum, at 55.34 mol/L.", "properties": "Charges, spins and Wiberg's bond orders are of ωB97M-V's orbitals in SMD, in intrinsic atomic orbitals that are built on the free atoms' Hartree–Fock orbitals. The frontier levels are that calculation's too, where the lowest empty one is often a diffuse state, and the dipole is about the centre of mass.", "tests": "Of 464 species that were searched again with twice the starts, 13 came out over 14 kJ/mol lower with outer waters, which is 2.5 powers of ten in a constant, and 13 as much higher. The largest fall was 25 kJ/mol. Of 925 searches of outer waters on ions that had several, 1 ended over 25 kJ/mol above their middle one, or the lower of two. Such a stray is left out, but wouldn't be noticed in a complex with a ligand, which nearly always has only one. In 189 reactions with no outer waters, ωB97M-V/def2-QZVPPD was 2.9 kJ/mol from the main method on average (4.2% of their free energies' mean size). In 189 reactions with no outer waters, ωB97M-V by Psi4 was 0.9 kJ/mol from the main method on average (1.3% of their free energies' mean size).", "runs": "The runs below include those on rival forms, whose warnings needn't apply to the forms that are used."}, "results": [{"model": "with 12 outer waters", "equation": "[VO₂(H₂O)₄]⁺ + H₄SiO₄ ⇌ [VO(H₃SiO₄)(OH)(H₂O)₃]⁺ + H₂O", "known_error": "We found too few measured constants of this sort to check it. As a rough guide, this is the check of our binding constants. Against 553 binding constants that were measured, or follow from measured constants, ωB97M-V's values with 12 outer waters were 2.5 powers of ten off on average (50% of their mean size), with a mean error of +1.8.", "scatter": "Independent searches of one solute's outer waters scatter by about 6 kJ/mol, which here is a standard deviation of about 1.3 in the value.", "log₁₀ K of exchange": {"ωB97M-V": -3.2, "PBE0-D3(BJ)": -3.0, "r²SCAN-D4": -3.5}}, {"model": "with no outer waters", "equation": "[VO₂(H₂O)₄]⁺ + H₄SiO₄ ⇌ [VO(H₃SiO₄)(OH)(H₂O)₃]⁺ + H₂O", "known_error": "We found too few measured constants of this sort to check it. As a rough guide, this is the check of our binding constants. Against 553 binding constants that were measured, or follow from measured constants, ωB97M-V's values with no outer waters were 9.3 powers of ten off on average (185% of their mean size), with a mean error of +9.3.", "log₁₀ K of exchange": {"ωB97M-V": 0.0, "PBE0-D3(BJ)": 1.0, "r²SCAN-D4": 1.7, "LC-ωPBE-D3(BJ)": -0.1}, "in_another_continuum": {"ωB97M-V in C-PCM": 1.8}}], "free_energy's_parts_kJ_per_mol": {"ωB97M-V energy in a vacuum": -82.4, "ωB97M-V SMD solvation": 60.1, "B3LYP-D4 nuclear motion, with spin and symmetry": 22.3, "total with no outer waters": 0.0, "ωB97M-V change to the model with outer waters": 18.3, "total with 12 outer waters": 18.3}, "species": [{"species": "[VO₂(H₂O)₄]⁺", "spin": "singlet", "coordination_number": 6, "shape": "distorted octahedral", "opposite_each_other": ["H₂O and H₂O", "H₂O and O", "H₂O and O"], "bonds_to_the_centre": [{"donor": "O", "B3LYP-D4_lengths_Å": [1.603, 1.603], "ωB97M-V_bond_orders": [1.93, 1.93]}, {"donor": "H₂O", "B3LYP-D4_lengths_Å": [2.057, 2.058, 2.253, 2.256], "ωB97M-V_bond_orders": [0.34, 0.34, 0.18, 0.18]}], "ωB97M-V_charges_e": {"V": 1.41, "H₂O, on average": 0.17, "O, on average": -0.55}, "most_positive_proton": {"on": "O", "ωB97M-V_charge_e": 0.45, "B3LYP-D4_bond_length_Å": 0.973}, "ωB97M-V_levels_eV": {"highest filled": -10.838, "lowest empty": -0.343}, "ωB97M-V_dipole_D": 14.75, "ωB97M-V_SMD_solvation_energy_kJ_per_mol": -408.0, "CCSD_T1_diagnostic": 0.0284, "B3LYP-D4_zero_point_energy_kJ_per_mol": 280.5, "symmetry_number": 2, "searched": {"relaxations by the learned potential": 264, "constitutions ranked by DFT": 20, "forms that DFT began to relax": 6}, "other_forms": [{"form": "[VO₂(H₂O)₃]⁺", "spin": "singlet", "shape": "trigonal bipyramidal", "donors": {"H₂O": 3, "O": 2}, "free_energy_above_it_with_no_outer_waters_kJ_per_mol": {"ωB97M-V": 1.6, "PBE0-D3(BJ)": -1.0, "r²SCAN-D4": 6.1, "LC-ωPBE-D3(BJ)": -2.3}}, {"form": "[VO(OH)₂(H₂O)]⁺", "spin": "singlet", "shape": "tetrahedral", "donors": {"O": 1, "H₂O": 1, "OH": 2}, "free_energy_above_it_with_no_outer_waters_kJ_per_mol": {"ωB97M-V": 14.8, "PBE0-D3(BJ)": 5.2, "r²SCAN-D4": 15.1, "LC-ωPBE-D3(BJ)": 8.6}}], "its_clusters_with_outer_waters": [{"hydrogen_bonds_given_to_the_outer_waters": 8, "hydrogen_bonds_taken_from_them": 4, "ωB97M-V_charge_on_them_e": 0.47, "B3LYP-D4_bonds_to_the_centre_Å": {"O": [1.614, 1.616], "H₂O": [2.021, 2.034, 2.223, 2.29]}, "ωB97M-V_chemical_potential_less_that_with_no_outer_waters_kJ_per_mol": -29.9}, {"hydrogen_bonds_given_to_the_outer_waters": 8, "hydrogen_bonds_taken_from_them": 4, "ωB97M-V_charge_on_them_e": 0.47, "B3LYP-D4_bonds_to_the_centre_Å": {"O": [1.613, 1.618], "H₂O": [2.015, 2.041, 2.238, 2.266]}, "ωB97M-V_chemical_potential_less_that_with_no_outer_waters_kJ_per_mol": -30.5}, {"hydrogen_bonds_given_to_the_outer_waters": 8, "hydrogen_bonds_taken_from_them": 3, "ωB97M-V_charge_on_them_e": 0.52, "B3LYP-D4_bonds_to_the_centre_Å": {"O": [1.615, 1.62], "H₂O": [2.019, 2.035, 2.179, 2.3]}, "ωB97M-V_chemical_potential_less_that_with_no_outer_waters_kJ_per_mol": -39.1}]}, {"species": "H₄SiO₄", "spin": "singlet", "the_ligands'_movable_protons_are_on": {"O": 4}, "most_positive_proton": {"on": "O", "ωB97M-V_charge_e": 0.428, "B3LYP-D4_bond_length_Å": 0.969}, "ωB97M-V_most_negative_donor's_charge_e": -0.92, "ωB97M-V_levels_eV": {"highest filled": -11.719, "lowest empty": 0.585}, "ωB97M-V_dipole_D": 0.04, "ωB97M-V_SMD_solvation_energy_kJ_per_mol": -61.8, "CCSD_T1_diagnostic": 0.011, "B3LYP-D4_zero_point_energy_kJ_per_mol": 146.7, "symmetry_number": 2, "searched": {"relaxations by the learned potential": 176, "constitutions ranked by DFT": 1, "forms that DFT began to relax": 5}, "its_clusters_with_outer_waters": [{"hydrogen_bonds_given_to_the_outer_waters": 4, "hydrogen_bonds_taken_from_them": 5, "ωB97M-V_charge_on_them_e": 0.13, "ωB97M-V_chemical_potential_less_that_with_no_outer_waters_kJ_per_mol": 3.9}, {"hydrogen_bonds_given_to_the_outer_waters": 4, "hydrogen_bonds_taken_from_them": 5, "ωB97M-V_charge_on_them_e": 0.13, "ωB97M-V_chemical_potential_less_that_with_no_outer_waters_kJ_per_mol": 3.7}, {"hydrogen_bonds_given_to_the_outer_waters": 4, "hydrogen_bonds_taken_from_them": 5, "ωB97M-V_charge_on_them_e": 0.12, "ωB97M-V_chemical_potential_less_that_with_no_outer_waters_kJ_per_mol": 6.5}]}, {"species": "[VO(H₃SiO₄)(OH)(H₂O)₃]⁺", "spin": "singlet", "coordination_number": 6, "shape": "distorted octahedral", "opposite_each_other": ["H₂O and O", "H₂O and O of H₃SiO₄", "H₂O and OH"], "bonds_to_the_centre": [{"donor": "O of H₃SiO₄", "B3LYP-D4_lengths_Å": [1.792], "ωB97M-V_bond_orders": [0.87]}, {"donor": "O", "B3LYP-D4_lengths_Å": [1.566], "ωB97M-V_bond_orders": [2.15]}, {"donor": "OH", "B3LYP-D4_lengths_Å": [1.774], "ωB97M-V_bond_orders": [1.03]}, {"donor": "H₂O", "B3LYP-D4_lengths_Å": [2.108, 2.115, 2.342], "ωB97M-V_bond_orders": [0.3, 0.3, 0.14]}], "ωB97M-V_charges_e": {"V": 1.5, "H₃SiO₄": -0.34, "H₂O, on average": 0.16, "OH": -0.27, "O": -0.37}, "the_ligands'_movable_protons_are_on": {"O": 3}, "most_positive_proton": {"on": "O", "ωB97M-V_charge_e": 0.45, "B3LYP-D4_bond_length_Å": 0.973}, "ωB97M-V_levels_eV": {"highest filled": -11.539, "lowest empty": -1.19}, "ωB97M-V_dipole_D": 15.41, "ωB97M-V_SMD_solvation_energy_kJ_per_mol": -378.9, "CCSD_T1_diagnostic": 0.0251, "B3LYP-D4_zero_point_energy_kJ_per_mol": 369.8, "symmetry_number": 0.5, "searched": {"relaxations by the learned potential": 660, "constitutions ranked by DFT": 66, "forms that DFT began to relax": 14}, "other_forms": [{"form": "[VO(H₃SiO₄)(OH)(H₂O)₂]⁺", "spin": "singlet", "shape": "square pyramidal", "donors": {"O of H₃SiO₄": 1, "OH": 1, "H₂O": 2, "O": 1}, "the_ligands'_movable_protons_are_on": {"O": 3}, "free_energy_above_it_with_no_outer_waters_kJ_per_mol": {"ωB97M-V": 13.4, "PBE0-D3(BJ)": 6.5, "r²SCAN-D4": 14.2, "LC-ωPBE-D3(BJ)": 7.8}}], "B3LYP-D4_harmonic_wavenumbers_cm⁻¹": "48 77 108 113 134 157 172 181 187 207 219 225 228 245 250 267 279 308 316 324 338 372 378 390 398 412 432 440 532 543 571 636 673 737 755 774 791 850 859 875 911 955 970 1078 1574 1583 1588 3389 3723 3736 3744 3750 3780 3796 3804 3810 3828", "B3LYP-D4_atoms_Å": "V 0.000 0.000 0.000; O 1.640 0.558 0.461; Si 2.375 1.501 1.571; O 1.944 3.072 1.496; O 3.974 1.400 1.299; O 1.904 0.801 2.988; O -2.031 -0.497 0.266; O -0.764 1.857 1.206; O -0.410 1.098 -1.331; O 0.267 -1.361 -0.727; O -0.075 -0.736 1.982; H 0.984 3.232 1.529; H 2.001 1.263 3.835; H -0.487 0.722 -2.226; H -0.952 -0.768 2.396; H -2.632 0.261 0.376; H 4.578 2.051 1.688; H -2.402 -1.037 -0.454; H -1.342 2.447 0.696; H -1.218 1.707 2.050; H 0.535 -0.261 2.599", "its_clusters_with_outer_waters": [{"hydrogen_bonds_given_to_the_outer_waters": 8, "hydrogen_bonds_taken_from_them": 4, "ωB97M-V_charge_on_them_e": 0.52, "B3LYP-D4_bonds_to_the_centre_Å": {"O of H₃SiO₄": [1.812], "O": [1.572], "OH": [1.765], "H₂O": [1.999, 2.187, 2.409]}, "ωB97M-V_chemical_potential_less_that_with_no_outer_waters_kJ_per_mol": -19.2}], "the_first_cluster's_B3LYP-D4_atoms_Å": "V 0.000 0.000 0.000; O 1.410 0.923 0.665; Si 1.883 1.782 1.969; O 0.847 3.063 2.150; O 3.396 2.336 1.860; O 1.753 0.731 3.216; O -1.772 -0.924 -0.019; O -1.249 1.627 1.264; O -0.470 1.016 -1.364; O 0.710 -1.223 -0.688; O -0.063 -0.883 2.000; H -0.069 2.786 1.886; H 1.651 1.066 4.155; H -0.463 0.546 -2.265; H -0.947 -0.766 2.427; H -2.648 -0.561 0.280; H 3.612 3.115 1.271; H -1.801 -1.927 -0.139; H -1.940 2.009 0.677; H -1.731 1.196 2.005; H 0.589 -0.446 2.606; O 1.471 1.716 5.661; H 1.150 2.628 5.445; H 0.743 1.295 6.144; O -0.785 -2.930 -2.999; H -1.093 -3.163 -2.090; H -1.363 -3.425 -3.599; O -2.971 2.213 -0.779; H -3.161 3.095 -1.135; H -2.186 1.882 -1.264; O 0.743 4.181 4.715; H 0.711 3.877 3.781; H -0.160 4.471 4.917; O -1.615 -3.467 -0.411; H -2.418 -4.018 -0.242; H -0.949 -3.694 0.286; O -0.463 -0.297 -3.613; H -0.627 -1.252 -3.394; H -1.206 -0.030 -4.175; O 3.877 4.447 0.307; H 4.601 4.997 0.644; H 3.049 4.959 0.488; O 0.293 -3.643 1.530; H 0.221 -2.697 1.784; H 0.073 -4.138 2.334; O -3.855 -4.997 -0.004; H -4.482 -4.913 -0.741; H -4.366 -4.736 0.779; O -2.504 -0.099 2.990; H -2.828 0.029 3.894; H -3.289 -0.112 2.404; O 1.419 5.491 0.902; H 1.152 4.679 1.391; H 1.417 6.197 1.566; O -4.100 0.156 0.706; H -4.886 -0.278 0.339; H -3.956 0.964 0.166"}], "run_times": ["a search by a learned potential (OrbMol-v2, with a cheap continuum), with single points by B3LYP-D4 in C-PCM water in PySCF, 3 runs (3 to 15 atoms): 18 to 154 s each on 8 vCPUs (AMD EPYC).", "relaxation of the likeliest forms by B3LYP-D4 in C-PCM water, in PySCF, 4 runs (15 to 21 atoms): 106 to 783 s each on 8 vCPUs (AMD EPYC, Intel Xeon).", "a search by a learned potential (OrbMol-v2, with a cheap continuum), with single points and forces by B3LYP-D4 in C-PCM water in PySCF (18 atoms): 190 s on 8 vCPUs (AMD EPYC).", "relaxation of the likeliest forms by B3LYP-D4 in C-PCM water, in PySCF, 2 runs (3 to 9 atoms): 17 to 154 s each on 4 vCPUs (AMD EPYC).", "vibrations by B3LYP-D4 in C-PCM water, in PySCF, 4 runs (3 to 12 atoms): 5 to 285 s each on 4 vCPUs (AMD EPYC).", "def2-TZVPD single points in PySCF, in four functionals in SMD water, and in ωB97M-V also in C-PCM and a vacuum, 15 runs (3 to 21 atoms): 11 to 1,106 s each on 4 vCPUs (AMD EPYC, Intel Xeon).", "vibrations by B3LYP-D4 in C-PCM water, in PySCF, 3 runs (15 to 21 atoms): 190 to 598 s each on 16 vCPUs (AMD EPYC, Intel Xeon).", "a search for forms with more bound waters by a learned potential (OrbMol-v2, with a cheap continuum), with single points by B3LYP-D4 in C-PCM water in PySCF, 2 runs (18 to 24 atoms): 57 to 81 s each on 8 vCPUs (AMD EPYC, Intel Xeon).", "a search of outer waters by a learned potential (OrbMol-v2, with a cheap continuum), 7 runs (45 to 57 atoms): 616 to 1,470 s each on 32 vCPUs (AMD EPYC, Intel Xeon).", "relaxation with outer waters by B3LYP-D4 in C-PCM water, in PySCF, 11 runs (45 to 57 atoms): 342 to 2,932 s each on 16 vCPUs (AMD EPYC, Intel Xeon).", "a search of outer waters by a learned potential (OrbMol-v2, with a cheap continuum), with a closed-shell stand-in for the centre, 4 runs (51 to 57 atoms): 769 to 1,665 s each on 32 vCPUs (AMD EPYC, Intel Xeon).", "vibrations with outer waters by B3LYP-D4 in C-PCM water, in PySCF, 12 runs (45 to 57 atoms): 1,294 to 2,485 s each on 32 vCPUs (AMD EPYC, Intel Xeon).", "def2-TZVPD single points in PySCF, in three functionals in SMD water, 6 runs (45 to 51 atoms): 561 to 1,316 s each on 16 vCPUs (AMD EPYC, Intel Xeon).", "a search by a learned potential (OrbMol-v2, with a cheap continuum), with single points by B3LYP-D4 in C-PCM water in PySCF (21 atoms): 337 s on 16 vCPUs (AMD EPYC).", "a search by a learned potential (OrbMol-v2, with a cheap continuum), with single points and forces by B3LYP-D4 in C-PCM water in PySCF, 2 runs (21 to 24 atoms): 379 to 401 s each on 16 vCPUs (AMD EPYC).", "def2-TZVPD single points in PySCF, in three functionals in SMD water (57 atoms): 1,052 s on 32 vCPUs (AMD EPYC)."]}